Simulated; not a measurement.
{"title": "SiHCl₃(g) → SiHCl₂* + Cl*, at the two atoms of one dimer (bare Si and bare Si) on otherwise H-covered Si₀.₂₅Ge₀.₇₅(001)-2×1, strained to the lattice of Si (−3.0%)", "sort": "dissociative adsorption", "process": "epitaxy on Si₀.₂₅Ge₀.₇₅ from the vapour, or its doping, pretreatment or contamination", "equation": "SiHCl₃(g) → SiHCl₂* + Cl*", "surface": "H-covered Si₀.₂₅Ge₀.₇₅(001)-2×1, strained to the lattice of Si (−3.0%): rows of dimers, eight to a cell. Each dangling bond bears H, except at the reacting site. The site is the two atoms of one dimer (Si and Si), which are bare. What it costs to uncover a site isn't counted. In the equation, * marks a group on the surface.", "molecules": ["trichlorosilane"], "series": [{"series": "dissociative adsorption, as the crystal changes (reaction: SiHCl₃(g) → SiHCl₂* + Cl*; face: (001)-2×1; cover of the other sites: H; strain: that of growth on Si; at the two atoms of one dimer (bare Si and bare Si))", "what_changes": "the crystal", "here": "Si₀.₂₅Ge₀.₇₅"}, {"series": "dissociative adsorption, as the strain changes (reaction: SiHCl₃(g) → SiHCl₂* + Cl*; crystal: Si₀.₂₅Ge₀.₇₅; face: (001)-2×1; cover of the other sites: H; at the two atoms of one dimer (bare Si and bare Si))", "what_changes": "the strain", "here": "that of growth on Si"}, {"series": "dissociative adsorption, as the reaction changes (crystal: Si₀.₂₅Ge₀.₇₅; face: (001)-2×1; cover of the other sites: H; strain: that of growth on Si; at the two atoms of one dimer (bare Si and bare Si))", "what_changes": "the reaction", "here": "SiHCl₃(g) → SiHCl₂* + Cl*"}], "method": {"slab": "The slab has 7 atomic layers, and was built, before its strain, at the weighted mean of the r²SCAN+rVV10 lattice constants of Si and Ge. Its atoms are in one fixed random arrangement, apart from the site's, and other arrangements would give other values. Its lowest two layers are held, as is the underside's ending of H. The top's reconstruction and cover were chosen, and weren't tested against others. For this record DFT relaxed all but the 64 held atoms of the slab's 158 (Ge₈₃Si₂₉H₄₆), in a periodic cell of 15.37 by 15.37 Å at 90° (2.36 nm²) that is 27.5 Å high.", "dft": "Plane-wave PAW DFT in our DFT code, with a cutoff of 510 eV (around which the plane waves fade out), the single k-point (0.25, 0.25), Gaussian smearing of 0.02 eV and a dipole correction. Each gas is one molecule in a box, at the same cutoff. Structures were converged on r²SCAN+rVV10's own forces, to 0.03 eV/Å unless a doubt says otherwise, by our optimiser, in which a learned potential only chooses the next point. Each energy is then a single point with a search for lower electronic states, magnetic ones included. The values in HSE06-D3(BJ), rev-vdW-DF2 and RPBE are such single points on r²SCAN+rVV10's structures, and not those methods' own minima or saddles. RPBE has no dispersion term, so can put a state that dispersion binds, as it does a large adsorbed molecule, far too high.", "search": "Paths were searched with the potential PET-MAD (PET-MAD-S 1.6, learned from r²SCAN without spin), with D3(BJ) added. From 2 choices of reacting atoms it relaxed 130 poses with the bonds half made, tried to climb from 20 of them to saddles, and drove the bonds from 10 other starts, and found 11 paths, repeats included. 4 of the lowest paths were then tried in DFT. The record gives one that runs downhill from the gas if there is one, and otherwise the lowest, preferring those without side reactions. Each saddle has a negative curvature in DFT, and was followed down on both sides. A lower path, or another reaction altogether, may exist. Any barrier between the gas and the path's start wasn't searched for in DFT.", "clusters": "A value “on a cluster” is the slab's in HSE06-D3(BJ), plus the named method's less HSE06-D3(BJ)'s on H13Cl3Ge6Si4, which is cut from each structure around the reacting atoms, with H on its 12 cut bonds. A gas is its own cluster. Those runs are our DFT code's, all-electron and scalar-relativistic, with the functionals in x2c-TZVPPall with added diffuse functions, and with no counterpoise correction. Whatever the cluster leaves out, such as most of a molecule's binding by dispersion, stays the hybrid's. As a test of the cut, the change from r²SCAN+rVV10 to HSE06-D3(BJ) in the barrier differs by 0.05 eV between cluster and slab, or 24% of that value.", "zero_point_terms": "They are harmonic, from the vibrations of 11 atoms at and around the reacting bonds, with all the others held. Each is for r²SCAN+rVV10's own states, and needn't suit a method whose value is between others.", "warnings": "The optimiser's points go through the program's interface for dynamics, which can warn of a trajectory's energy whenever the search jumps to an unrelated structure. A real change of electronic state at a given structure shows against its single point, and is then listed as a doubt."}, "known_errors": ["This sort of step missed our check against measurements. Against 3 measured activation energies of hydrides' and HCl's sticking on Si(001) and Ge(001), with zero-point terms added and the lowest of our mechanisms for each, r²SCAN+rVV10 was off by 0.33 eV on average (98% of their mean size), and too low in each. On the same structures the error was 0.26 eV (77%) in HSE06-D3(BJ), 0.21 eV (62%) in rev-vdW-DF2, 0.19 eV (57%) in RPBE. An apparent activation energy of sticking is only a rough measure of the saddle's energy from the gas.", "In 94 random steps of this kind, a second search with two to four times the tries found a path more than 0.1 eV lower, or one with no barrier, in 6, where barriers averaged 1.0 eV. Six slower ones hadn't ended, and neither search can find a mechanism that wasn't among its routes.", "On our structures, mostly of non-metals, VASP's single points repeated 133 of r²SCAN+rVV10's barriers to 0.008 eV on average (1% of their mean size), and 159 reaction energies to 0.012 eV (1%). A finer k-mesh moved such values by under 0.01 eV on average (under 1%), and by 0.17 eV at most.", "Energies are electronic ones, extrapolated to no smearing, with no zero-point, thermal or entropy terms and no spin–orbit coupling. They hold for this slab and coverage, and the slab's size wasn't varied for this case."], "doubts": ["Some of these results are doubtful; see the notes after them."], "reacting_bonds": {"site_and_mechanism": "SiHCl₂ goes to a surface Si atom and Cl to the other", "bonds_to_form": ["Si159–Si12", "Cl160–Si11"], "bonds_to_break": ["Si159–Cl160"]}, "outcome": "One saddle was found on the path.", "values": [{"quantity": "barrier", "definition": "The energy of the saddle less that of the adsorbed complex. The path itself starts 0.03 eV above the latter, and no barrier between those two was calculated.", "eV": {"r²SCAN+rVV10": 0.23, "HSE06-D3(BJ)": 0.22, "rev-vdW-DF2": 0.26, "RPBE": 0.16, "ωB97M-V on a cluster": 0.28}, "agreement": "The slab's 3 methods with dispersion span 0.04 eV, or 17% of r²SCAN+rVV10's value.", "zero_point_term_to_add_eV": {"r²SCAN+rVV10": -0.01}}, {"quantity": "saddle's energy from the gas", "definition": "The energy of the saddle less that of the reactants apart. It's negative where the saddle lies below the gas's level.", "eV": {"r²SCAN+rVV10": -0.17, "HSE06-D3(BJ)": -0.38, "rev-vdW-DF2": -0.12, "RPBE": 0.49, "ωB97M-V on a cluster": -0.28}, "agreement": "The slab's 3 methods with dispersion agree on the sign, and span 0.26 eV, or 153% of r²SCAN+rVV10's value. RPBE, without dispersion, has the opposite sign to r²SCAN+rVV10.", "zero_point_term_to_add_eV": {"r²SCAN+rVV10": 0.0}}, {"quantity": "reverse barrier", "definition": "The energy of the saddle less that of the path's end.", "eV": {"r²SCAN+rVV10": 2.25, "HSE06-D3(BJ)": 2.27, "rev-vdW-DF2": 2.05, "RPBE": 1.97, "ωB97M-V on a cluster": 2.26}, "agreement": "The slab's 3 methods with dispersion span 0.22 eV, or 10% of r²SCAN+rVV10's value.", "zero_point_term_to_add_eV": {"r²SCAN+rVV10": -0.03}}, {"quantity": "largest rise", "definition": "Each method's own largest rise from one state to a later one, between the reactants and the products, among the states that it calculated. In r²SCAN+rVV10 it's from the adsorbed complex to the saddle.", "eV": {"r²SCAN+rVV10": 0.23, "HSE06-D3(BJ)": 0.22, "rev-vdW-DF2": 0.26, "RPBE": 0.49, "ωB97M-V on a cluster": 0.28}, "agreement": "The slab's 3 methods with dispersion span 0.04 eV, or 17% of r²SCAN+rVV10's value.", "zero_point_term_to_add_eV": {"r²SCAN+rVV10": -0.01}}, {"quantity": "adsorption energy", "definition": "The energy of the adsorbed complex less that of the reactants apart. It's negative where the gas binds, before it reacts. Only places near the reacting sites were searched.", "eV": {"r²SCAN+rVV10": -0.4, "HSE06-D3(BJ)": -0.6, "rev-vdW-DF2": -0.39, "RPBE": 0.33, "ωB97M-V on a cluster": -0.55}, "agreement": "The slab's 3 methods with dispersion agree on the sign, and span 0.21 eV, or 52% of r²SCAN+rVV10's value. RPBE, without dispersion, has the opposite sign to r²SCAN+rVV10.", "zero_point_term_to_add_eV": {"r²SCAN+rVV10": 0.01}}, {"quantity": "reaction energy", "definition": "The energy of the path's end less that of the reactants apart. It's negative where the step releases energy. The product is the minimum in which this path ends, and may not be the lowest.", "eV": {"r²SCAN+rVV10": -2.42, "HSE06-D3(BJ)": -2.65, "rev-vdW-DF2": -2.17, "RPBE": -1.48, "ωB97M-V on a cluster": -2.54}, "agreement": "The slab's 3 methods with dispersion agree on the sign, and span 0.48 eV, or 20% of r²SCAN+rVV10's value. RPBE, without dispersion, has the same sign as r²SCAN+rVV10.", "zero_point_term_to_add_eV": {"r²SCAN+rVV10": 0.03}}], "rate_constants": {"about": "log₁₀ of rates in s⁻¹ over one saddle at one site, by harmonic transition-state theory. Each takes its method's energies, and r²SCAN+rVV10's quantum vibrations of the atoms that the zero-point terms cover, with those under 50 cm⁻¹ raised to that. The spread is that of the methods with dispersion. It isn't the whole error, since tunnelling, other paths, anharmonic motion and the other atoms' entropy are left out. None is given where a barrier is too low for the theory, or from a molecule that the method binds by under 3kT. They haven't been checked against measurements, and aren't rates of growth or etching.", "tables": [{"of": "From the gas over the saddle. It's for a free site and an ideal gas at 1 Torr, and holds while adsorbed molecules mostly desorb again. None is given where they would mostly fill the site.", "rates": [{"celsius": 300, "log10_per_second": {"r²SCAN+rVV10": 1.9, "HSE06-D3(BJ)": 3.8, "rev-vdW-DF2": 1.5, "RPBE": -3.9, "ωB97M-V on a cluster": 2.8}, "spread_in_decades": 2.3}, {"celsius": 400, "log10_per_second": {"r²SCAN+rVV10": 1.8, "HSE06-D3(BJ)": 3.4, "rev-vdW-DF2": 1.4, "RPBE": -3.2, "ωB97M-V on a cluster": 2.6}, "spread_in_decades": 2.0}, {"celsius": 500, "log10_per_second": {"r²SCAN+rVV10": 1.7, "HSE06-D3(BJ)": 3.1, "rev-vdW-DF2": 1.4, "RPBE": -2.6, "ωB97M-V on a cluster": 2.4}, "spread_in_decades": 1.7}]}, {"of": "From the adsorbed complex over the saddle. The molecule can desorb instead, so this doesn't rank gases by how readily they react.", "rates": [{"celsius": 300, "log10_per_second": {"r²SCAN+rVV10": 9.8, "HSE06-D3(BJ)": 9.9, "rev-vdW-DF2": 9.5, "RPBE": null, "ωB97M-V on a cluster": 9.4}, "spread_in_decades": 0.5}, {"celsius": 400, "log10_per_second": {"r²SCAN+rVV10": 10.1, "HSE06-D3(BJ)": 10.2, "rev-vdW-DF2": 9.9, "RPBE": null, "ωB97M-V on a cluster": 9.8}, "spread_in_decades": 0.4}, {"celsius": 500, "log10_per_second": {"r²SCAN+rVV10": 10.3, "HSE06-D3(BJ)": 10.4, "rev-vdW-DF2": 10.1, "RPBE": null, "ωB97M-V on a cluster": 10.0}, "spread_in_decades": 0.4}]}, {"of": "Backwards from the path's end over the saddle.", "rates": [{"celsius": 300, "log10_per_second": {"r²SCAN+rVV10": -7.1, "HSE06-D3(BJ)": -7.3, "rev-vdW-DF2": -5.4, "RPBE": -4.6, "ωB97M-V on a cluster": -7.3}, "spread_in_decades": 1.9}, {"celsius": 400, "log10_per_second": {"r²SCAN+rVV10": -4.2, "HSE06-D3(BJ)": -4.3, "rev-vdW-DF2": -2.7, "RPBE": -2.1, "ωB97M-V on a cluster": -4.3}, "spread_in_decades": 1.6}, {"celsius": 500, "log10_per_second": {"r²SCAN+rVV10": -2.0, "HSE06-D3(BJ)": -2.1, "rev-vdW-DF2": -0.7, "RPBE": -0.2, "ωB97M-V on a cluster": -2.1}, "spread_in_decades": 1.4}]}]}, "notes": ["HSE06-D3(BJ)'s values, and those on a cluster that build on them, are less sure, since the program warned of the surface before the step and the adsorbed complex (dispersion reference change)."], "states": {"about": "All of these are r²SCAN+rVV10's, unless a key names another method. An atom's number is its place in the cell, and a bonded neighbour is any atom within about 1.3 times the sum of the covalent radii, which at a saddle can be a mere contact. Energies count from the surface before the step, with any arriving gas far away. An imaginary wavenumber is from DFT's curvature along a direction that the optimiser's model gave, so its size is a lower limit. Stiff vibrations are the harmonic ones above 1300 cm⁻¹, of the atoms around the reacting bonds alone. Bader's charges are left out where their basins were doubtful, and on a slab with covalent bonds between like atoms, where their signs can mislead. Löwdin's are on another scale, and are too positive by the electrons that their orbitals miss, as their mean shows. A slab's gap and edges are those of the whole thin slab at its k-points, surface states and underside included, so they aren't the material's own. Those points omit Γ, so they can overstate even the slab's gap, and serve only to compare states. Where a molecule has no bound empty level, its LUMO is a state of its box. The dipole is the whole cell's, and is positive where its positive end is on top.", "in_order": [{"state": "the surface before the step", "is": "a minimum", "bonded_neighbours_Å": {"Si11": "Si12 2.32, Ge23 2.35, Ge27 2.36", "Si12": "Si11 2.32, Ge24 2.41, Ge28 2.42"}, "loewdin_charges_e": {"Si11": 0.28, "Si12": -0.09, "mean of all atoms": 0.03}, "gap_eV": {"r²SCAN+rVV10": 1.16, "HSE06-D3(BJ)": 1.55}, "band_edges_from_the_vacuum_eV": {"r²SCAN+rVV10": {"highest_filled": -4.99, "lowest_empty": -3.83}, "HSE06-D3(BJ)": {"highest_filled": -5.17, "lowest_empty": -3.62}}, "dipole_e_Å": 0.17}, {"state": "the arriving gas", "is": "a molecule of SiHCl₃", "lengths_Å": {"Si159–Cl160": 2.03}, "stiff_vibrations_per_cm": [2303], "bonded_neighbours_Å": {"Si159": "H163 1.47, Cl162 2.03, Cl160 2.03, Cl161 2.03", "Cl160": "Si159 2.03"}, "loewdin_charges_e": {"Si159": 1.09, "Cl160": -0.22, "mean of all atoms": 0.07}, "homo_lumo_gap_eV": {"r²SCAN+rVV10": 7.45, "HSE06-D3(BJ)": 8.21}}, {"state": "the adsorbed complex", "is": "a minimum off the path, the lowest that was found with the gas whole, which may lie at another site", "energy_eV": -0.4, "lengths_Å": {"Si159–Cl160": 2.03, "Si159–H154": 2.91, "Cl160–Si11": 3.68}, "stiff_vibrations_per_cm": [2277], "bonded_neighbours_Å": {"Si11": "Si12 2.32, Ge23 2.35, Ge27 2.37", "H154": "Ge10 1.53", "Si159": "H163 1.47, Cl162 2.03, Cl160 2.03, Cl161 2.03", "Cl160": "Si159 2.03"}, "loewdin_charges_e": {"Si11": 0.27, "H154": -0.04, "Si159": 1.05, "Cl160": -0.2, "mean of all atoms": 0.03}, "gap_eV": {"r²SCAN+rVV10": 1.16, "HSE06-D3(BJ)": 1.55}, "dipole_e_Å": 0.13}, {"state": "the path's start", "is": "a minimum", "energy_eV": -0.37, "lengths_Å": {"Si159–Si12": 3.98, "Cl160–Si11": 3.07, "Si159–Cl160": 2.06}}, {"state": "the saddle", "is": "a saddle", "energy_eV": -0.17, "lengths_Å": {"Si159–Si12": 3.07, "Cl160–Si11": 2.41, "Si159–Cl160": 2.16}, "angles_deg": {"Cl160–Si159–Si12": 82, "Si159–Cl160–Si11": 103}, "imaginary_wavenumber_per_cm": 100, "stiff_vibrations_per_cm": [2309], "bonded_neighbours_Å": {"Si11": "Si12 2.35, Ge23 2.36, Ge27 2.37, Cl160 2.41", "Si12": "Si11 2.35, Ge24 2.40, Ge28 2.40", "Si159": "H163 1.46, Cl162 2.03, Cl161 2.07, Cl160 2.16", "Cl160": "Si159 2.16, Si11 2.41"}, "loewdin_charges_e": {"Si11": 0.32, "Si12": -0.16, "Si159": 0.99, "Cl160": -0.08, "mean of all atoms": 0.03}, "gap_eV": {"r²SCAN+rVV10": 1.73, "HSE06-D3(BJ)": 2.14}, "dipole_e_Å": 0.17}, {"state": "the path's end", "is": "a minimum", "energy_eV": -2.42, "lengths_Å": {"Si159–Si12": 2.33, "Cl160–Si11": 2.08, "Si159–Cl160": 4.41}, "stiff_vibrations_per_cm": [2204], "bonded_neighbours_Å": {"Si11": "Cl160 2.08, Ge23 2.37, Ge27 2.38, Si12 2.40", "Si12": "Si159 2.33, Si11 2.40, Ge24 2.37, Ge28 2.37", "Si159": "H163 1.48, Cl161 2.05, Cl162 2.06, Si12 2.33", "Cl160": "Si11 2.08"}, "loewdin_charges_e": {"Si11": 0.43, "Si12": 0.0, "Si159": 0.8, "Cl160": -0.23, "mean of all atoms": 0.03}, "gap_eV": {"r²SCAN+rVV10": 1.78, "HSE06-D3(BJ)": 2.19}, "dipole_e_Å": -0.06}]}, "structures": {"about": "Positions in Å of the reacting groups and the atoms that hold them, with the vacuum along +z. The slab is periodic in its plane, so two bonded atoms may be printed a cell apart. The minima and saddles are r²SCAN+rVV10's.", "the path's start": "Si11 8.81 7.71 15.06; Si12 11.04 7.74 15.77; Ge23 7.79 5.75 14.26; Ge24 11.46 5.87 14.29; Ge27 7.82 9.66 14.15; Ge28 11.41 9.53 14.19; Si159 8.75 7.71 19.03; Cl160 7.21 7.89 17.67; Cl161 7.98 7.99 20.88; Cl162 9.54 5.85 18.89; H163 9.76 8.73 18.74", "the saddle": "Si11 8.67 7.72 15.17; Si12 10.97 7.73 15.70; Ge23 7.79 5.74 14.25; Ge24 11.47 5.86 14.29; Ge27 7.81 9.67 14.14; Ge28 11.42 9.54 14.19; Si159 9.84 7.97 18.54; Cl160 7.96 7.87 17.46; Cl161 8.97 8.33 20.38; Cl162 10.68 6.14 18.78; H163 10.60 9.20 18.31", "the path's end": "Si11 8.44 7.73 15.44; Si12 10.84 7.72 15.44; Ge23 7.80 5.78 14.24; Ge24 11.48 5.78 14.24; Ge27 7.82 9.64 14.16; Ge28 11.41 9.61 14.12; Si159 12.02 8.05 17.43; Cl160 7.62 7.78 17.35; Cl161 10.87 8.88 18.92; Cl162 12.84 6.29 18.11; H163 13.15 8.97 17.20"}, "notes_on_the_results": {"doubts": ["One of the potential's lowest adsorbed complexes reacted as DFT relaxed it, by this step or another, so there may be a way with no barrier, or a deeper well before the saddle."]}, "run_times": ["relaxations with the learned potential PET-MAD and D3(BJ) (158 atoms): 40 s on 8 vCPUs (AMD EPYC).", "r²SCAN+rVV10 relaxation in our DFT code, with the learned potential PET-MAD choosing the steps, 6 runs (158 to 163 atoms): 155 to 785 s each on 16 vCPUs (Intel Xeon).", "r²SCAN+rVV10 single point in our DFT code, with a search for lower electronic states, 9 runs (158 to 163 atoms): 228 to 869 s each on 16 vCPUs (AMD EPYC, AMD EPYC 9755, Intel Xeon).", "search for the step's paths with the learned potential PET-MAD and D3(BJ) (163 atoms): 4,978 s on 16 vCPUs (AMD EPYC).", "r²SCAN+rVV10 relaxation of a molecule in our DFT code, with the learned potential PET-MAD choosing the steps (5 atoms): 15 s on 8 vCPUs (AMD EPYC).", "r²SCAN+rVV10 single point of a molecule in our DFT code, with a search for lower electronic states (5 atoms): 18 s on 8 vCPUs (AMD EPYC).", "r²SCAN+rVV10 search for saddles and their ends in our DFT code, with the learned potential PET-MAD choosing the steps (163 atoms): 2,573 s on 16 vCPUs (Intel Xeon).", "rev-vdW-DF2 single point of a molecule in our DFT code, with a search for lower electronic states (5 atoms): 12 s on 8 vCPUs (AMD EPYC).", "RPBE single point of a molecule in our DFT code, with a search for lower electronic states (5 atoms): 7 s on 8 vCPUs (AMD EPYC).", "HSE06-D3(BJ) single point of a molecule in our DFT code, with a search for lower electronic states (5 atoms): 16 s on 8 vCPUs (AMD EPYC).", "rev-vdW-DF2 single point in our DFT code, with a search for lower electronic states (158 atoms): 361 s on 16 vCPUs (Intel Xeon).", "RPBE single point in our DFT code, with a search for lower electronic states (158 atoms): 254 s on 16 vCPUs (Intel Xeon).", "a run of our DFT code that needed more memory, 2 runs (158 to 163 atoms): 655 to 793 s each on 16 vCPUs (Intel Xeon).", "HSE06-D3(BJ) single point in our DFT code, with a search for lower electronic states (158 atoms): 33 s on one H100.", "rev-vdW-DF2 single points on 3 structures in our DFT code, with a search for lower electronic states (163 atoms): 497 s on 16 vCPUs (Intel Xeon).", "RPBE single points on 3 structures in our DFT code, with a search for lower electronic states (163 atoms): 531 s on 16 vCPUs (Intel Xeon).", "HSE06-D3(BJ) single points on 3 structures in our DFT code, with a search for lower electronic states (163 atoms): 107 s on one H100.", "r²SCAN+rVV10 force constants by finite differences in our DFT code, 4 runs (158 to 163 atoms): 2,086 to 3,776 s each on 16 vCPUs (AMD EPYC, Intel Xeon).", "r²SCAN+rVV10 force constants by finite differences in our DFT code (5 atoms): 65 s on 8 vCPUs (AMD EPYC).", "single points of a molecule or a capped cluster in HSE06-D3(BJ), ωB97M-V, r²SCAN+rVV10, in a triple-zeta basis, in our DFT code, 2 runs (5 to 21 atoms): 5 to 52 s each on 8 vCPUs (AMD EPYC).", "single points of a molecule or a capped cluster in HSE06-D3(BJ), ωB97M-V, r²SCAN+rVV10, in a triple-zeta basis, in our DFT code, 3 runs (26 atoms): 40 to 55 s each on 16 vCPUs (AMD EPYC, Intel Xeon)."]}